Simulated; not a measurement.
{"formula": "PuBr4", "space_group": "C2/m", "property": "band gap", "method": {"name": "HSE06, without phonons or spin–orbit coupling", "program": "dft", "known_error": "We have no test on such magnets, and in our tests on four magnetic dioxides of actinides HSE06 missed the measured gap by 0.3 eV on average."}, "notes": ["The least direct gap is taken within one spin.", "Spin–orbit coupling, which is left out, splits a partly filled f shell, and may change this gap markedly.", "Coordinates of k are in the reciprocal axes of the conventional cell.", "The remaining notes are on the crystal's structure and ground state.", "A partly filled 5f shell has several states in r²SCAN, and a calculation can end in one that is up to 0.1 eV per atom above the lowest, with another gap and another ranking of the magnetic orders.", "r²SCAN puts the filled 5f levels of plutonium too high and the empty ones too low, so the real gap may be much wider than r²SCAN's, as it was by 1.5 to 2 eV in our tests of three dioxides.", "r²SCAN+rVV10 can choose the wrong magnetic order, or give one to a crystal that really has none."], "caution": "The crystal's structure or ground state is in some doubt; see the notes after the results.", "values": {"band_gap_eV": 1.37, "gap_type": "indirect", "valence_top_at": "zone-boundary point k = (0, 0, 0.5)", "conduction_bottom_at": "Γ", "least_direct_gap_eV": 1.45, "least_direct_gap_at": "zone-boundary point k = (0, 0, 0.5)", "band_gap_with_spin_orbit_eV": null}, "structure": {"cell": {"a": 11.152, "b": 8.826, "c": 6.796, "beta": 99.53}, "sites": [["Pu", "4i", 0.2027, 0, 0.4556], ["Br", "4i", 0.0602, 0, 0.7585], ["Br", "4i", 0.341, 0, 0.1748], ["Br", "8j", 0.135, 0.3009, 0.3068]], "relaxed_in": "r²SCAN+rVV10", "starting_structure": "a calculated one, made by putting other elements into a structure from the Materials Project or the Crystallography Open Database and relaxing it with the learned potential PET-OMat"}, "ground_state": {"method": "r²SCAN+rVV10", "program": "dft", "energy_above_hull_meV_per_atom": 28, "band_gap_eV": 0.61, "band_gap_with_spin_orbit_eV": 0.5, "magnetic_order": "ferromagnetic", "kind_of_order_is_decided_in_this_method": false}, "notes_on_the_results": {"notes": ["Both edges belong to the majority spin.", "HSE06 with spin–orbit coupling isn't set up here for magnets. The change that the coupling makes in r²SCAN+rVV10 would leave a gap of 1.26 eV, but what it does to this partly filled shell there needn't hold in HSE06.", "The remaining notes are on the crystal's structure and ground state.", "The crystal lies 28 meV per atom above another structure of this formula, one built by analogy with a form of ThBr₄, in space group C2/c.", "The ground state's moments on plutonium are the spins alone, without the orbital moments that spin–orbit coupling brings. The real moments on plutonium, and their order, may be quite different, or they may vanish.", "The magnetic order is undecided, since the lowest states are too close to rank with confidence.", "The gap depends on the order: in r²SCAN+rVV10 and on the same k-points, another state, with opposed spins and no net moment, has a gap that is 0.22 eV wider."]}, "run_times": {"this_property": ["HSE06 single point with band energies, 2 runs (10 atoms, 3×3×3 k-mesh, bands at 5 k-points, spin-polarised): 4.8 to 12 min each on 16 vCPUs (Intel Xeon).", "PBEsol+U single point, 2 runs (10 atoms, 8 k-points, spin-polarised): 14 to 15 s each on 4 vCPUs (Intel Xeon).", "PBEsol+U search for the lowest filling of the orbitals (10 atoms, 8 k-points, spin-polarised, light settings): 3.4 min on 4 vCPUs (Intel Xeon).", "Together these used 4.7 vCPU-hours."]}}